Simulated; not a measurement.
{"formula": "Zr6Rh7Ga16", "space_group": "Fm-3m", "property": "optical response and colour of a metal", "method": {"name": "r²SCAN", "program": "dft", "known_error": "In our tests on 21 metals, its reflectance near 633 nm missed the measured one by 4 percentage points in the median, but by 19 to 28 in copper, TiN and AuAl₂, and in an earlier test by 38 in VN."}, "notes": ["The spectrum is that of independent particles, without local fields or spin–orbit coupling. The free electrons' damping isn't calculated, but taken as 0.1 eV. The transitions between bands are smeared by 0.1 eV, and their lifetimes, which would smooth peaks and dips, are left out.", "A reflectance is a flat surface's at normal incidence, and the colour is that of its mirror reflection in daylight. They and ε are means over polarisations. The film is free-standing and has that mean ε, and the sunlight is AM1.5G. The sphere is far smaller than the wavelength, and a value for a range is a mean over photon energy.", "The lowest plasmon is taken as the first energy at which ε₁ rises through zero with an ε₂ under 2, or under 5 if that zero is sharp. The strongest peak of energy loss can lie far higher. Over 8 eV ε₁ often grazes zero, so the plasmon can be many eV wide, and another zero could have counted. Its energy hasn't been tested against measurement."], "structure": {"cell": {"a": 12.305}, "sites": [["Zr", "24e", 0.3028, 0, 0], ["Rh", "4a", 0, 0, 0], ["Rh", "24d", 0, 0.25, 0.25], ["Ga", "32f", 0.123, 0.123, 0.123], ["Ga", "32f", 0.3445, 0.3445, 0.3445]], "relaxed_in": "r²SCAN", "starting_structure": "a calculated one from the Materials Project"}, "values": {"unscreened_plasma_energy_of_free_electrons_eV": 2.3, "lowest_plasmon_eV": 16.71, "interband_onset_eV": null, "reflectance_percent": {"450 nm": 51, "550 nm": 54, "633 nm": 54, "650 nm": 53}, "permittivity_at_633_nm": {"ε1": 5.4, "ε2": 25}, "interband_ε2": {"0.5 eV": 55, "0.75 eV": 32, "1 eV": 31, "1.25 eV": 25, "1.5 eV": 21, "2 eV": 24, "3 eV": 13, "5 eV": 12}, "colour_CIELAB": {"L*": 78, "a*": 1, "b*": 2, "C*": 2}, "sunlight_absorbed_by_an_opaque_piece_percent": 46, "daylight_through_a_10_nm_film_percent": 21, "absorption_of_a_small_sphere_in_water_um2_per_um3": {"400 to 700 nm": 14, "700 to 1350 nm": 5.4}, "mean_interband_ε2_from_800_to_2500_nm": 30}, "ground_state": {"method": "r²SCAN", "program": "dft", "energy_above_hull_meV_per_atom": 40, "magnetic_order": "none"}, "notes_on_the_results": {"notes": ["The DFT code found the electrons' ground state again for the spectrum, with its own PAW datasets, at the structure that an earlier build had relaxed. The spectrum's ε₁ includes, at each photon energy, the part from the empty bands above those that are summed, and from the atoms' cores where their datasets allow that.", "The mean ε₁ first rises through zero at 0.78 eV, but with an ε₂ of 33 that is too damped to count as a plasmon. The lowest zero that is sharp, or has little loss, is the plasmon at 16.71 eV.", "Up to 8 eV, the mean ε₂ of the transitions between bands has local peaks of 25 at 2.0 eV and 12 at 4.6 eV. It is already over 1 at 0.3 eV, the lowest energy that is looked at, so no onset is given. A clear window, in which it stays under 1 just above the plasmon, is looked for only where the plasmon lies under 5 eV.", "Between 0.5 and 5 eV, a small sphere of it in water absorbs with its most prominent peak at 3.32 eV, where its cross-section for each volume is 34 μm² per μm³ and ε is −0.28 + 9.4i. The sphere's plasmon needs ε₁ near −3.5 and a small ε₂.", "ε₁ only grazes zero at the plasmon of 16.71 eV, so a small change in ε₁ would remove that crossing. At energies just above the plasmon it stays under 0.04, and it turns negative again at 16.94 eV. Its widest positive stretch after that is from 17.16 eV to the spectrum's end, at 24.00 eV."]}, "run_times": {"this_property": ["r²SCAN single point with independent-particle optics (29 atoms, 5×5×5 k-mesh, 205 empty bands, k·p interpolation between the k-points): 84 s on 16 vCPUs (Intel Xeon)."]}}